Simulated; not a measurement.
{"formula": "AgZn2GaO4", "space_group": "I-42m", "property": "point defect", "of": {"defect": "Sr on Ag's site"}, "method": {"name": "HSE06 supercell at one k-point, with the atoms held where r²SCAN left them after a search in PBEsol, and corrected for its size", "program": "VASP 6.6.1, with our DFT code for the band gap and the permittivities, and pydefect 0.10.1 for the correction"}, "notes": ["Charges from +1 to −1 were calculated, in a supercell of 64 atoms whose images lie 9.7 Å apart. There, at one mean-value k-point, away from Γ, VASP relaxed eight defect structures with PBEsol, and then, with r²SCAN, the best at each charge that the defect held. A relaxation stops, often at its first step in the second functional, once it is predicted to gain under 4 meV more in the first or 8 meV in the second, and that gain is counted. One that runs out of steps may have up to 50 meV left. The size correction (after Kumagai and Oba) uses a static permittivity of 9.4 to 10.9 by axis.", "Only the nearest neighbours are listed, so longer bonds may be left out.", "A shallow level's depth isn't the hybrid's own, since the model takes its mass and permittivity from the study in r²SCAN.", "The remaining notes are on the crystal's structure and ground state.", "r²SCAN puts Cu's and Ag's filled d levels too high, so such a compound's gap is typically 0.8 to 1.5 eV too narrow, and can close."], "caution": "Some of these results are doubtful; see the notes after them.", "structure": {"cell": {"a": 4.84, "c": 8.588}, "sites": [["Ag", "2a", 0, 0, 0], ["Zn", "4d", 0, 0.5, 0.25], ["Ga", "2b", 0, 0, 0.5], ["O", "8i", 0.2091, 0.2091, 0.3637]], "relaxed_in": "r²SCAN", "starting_structure": "a calculated one from the Alexandria database"}, "values": {"host_band_gap_eV": 1.65, "stable_charges": [1, 0], "further_charges_may_be_stable": true, "transition_levels": [{"charges": "+1/0", "above_valence_band_eV": 1.62, "below_conduction_band_eV": 0.03, "kind": "shallow donor"}]}, "ground_state": {"method": "r²SCAN", "program": "our DFT code", "energy_above_hull_meV_per_atom": 79, "magnetic_order": "none"}, "notes_on_the_results": {"notes": ["VASP then ran HSE06 on two of the defect's structures and on the perfect cell, with the atoms held. Those are the states that were stable in r²SCAN or might become so, and the hybrid hasn't tested any other charge. The valence-band top is the perfect cell's highest level, moved by r²SCAN's step from its k-point to the true top, and the gap of 1.6 eV is HSE06's by our DFT code.", "As the Fermi level rises through the gap, the defect's charge goes from +1 to 0. (+1/0) is shallow: no deeper state of its electron was found, and a hydrogen-like model with a calculated band mass of 0.19 free-electron masses binds it by roughly 0.027 eV. No negative state was found to be stable in the gap.", "Counting from the valence-band top, the study from r²SCAN's energies, in the same gap, has (+1/0) shallow, about 0.027 eV from the conduction-band bottom by a hydrogen-like model.", "At a charge of +1, it has 4 O at 2.35 Å, where Ag had 4 O at 2.31 Å.", "In HSE06 some of the charge is in a band at a charge of 0, so that state is left out.", "At a charge of −1 the extra electrons spread widely from each of the search's usual starting structures that settled in PBEsol, whose conduction band lies too low. So three distorted starting structures were relaxed again at a k-point where that band lies 1.03 eV higher. None gave a settled structure with those electrons localised in the gap. A DX centre isn't ruled out.", "These further numbers aren't settled. A state at a charge of 0 isn't counted, since some of the charge is in a band. If it is counted, then by HSE06's own states, at +1 and 0, (+1/0) lies 0.65 eV inside the conduction band. The energy of so spread an electron depends on the cell. At its one k-point, the perfect crystal's lowest empty level lies 0.93 eV above the conduction-band bottom, and the electron gains up to 0.16 eV by exchange with itself."], "on_the_method": {"known_error": "Twenty donors' levels were 0.13 eV from measured ones on average, but the eight deeper than 0.1 eV were 0.3 off and the worst 1.2."}}, "run_times": {"this_property": ["Our DFT code, r²SCAN single point (8 atoms, 5×5×5 k-mesh): 4 s on 4 vCPUs (AMD EPYC 9R45).", "Our DFT code, HSE06 single point (8 atoms, 6×6×6 k-mesh): 22 s on 16 vCPUs (AMD EPYC).", "Our DFT code, r²SCAN single point with band energies (8 atoms, 6×6×6 k-mesh, bands at 4 k-points): 7 s on 4 vCPUs (AMD EPYC).", "Our DFT code, r²SCAN DFPT Γ-point phonons, permittivity and Born charges with their ground state (8 atoms, 432 k-points, 12×12×12 k-mesh for the density and further k-points of its own for the field's response): 2.1 min on 16 vCPUs (AMD EPYC).", "pydefect, finite-size charge corrections, 8 runs: 2 to 3 s each on 4 vCPUs, summing to 17 s.", "Its runs, timed or not, include those on the perfect crystal, and the semilocal search for the defect's structures."]}}